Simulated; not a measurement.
{"formula": "Zn2TiO4", "space_group": "Fd-3m", "property": "infrared spectrum", "method": {"name": "r²SCAN, from the harmonic vibrations at Γ and the Born charges", "program": "dft", "known_error": "In our tests of r²SCAN on 200 measured infrared and Raman lines of 41 crystals, half of the frequencies were within 1.6% and nine in ten within 7%, soft ones worst, but no intensity was compared with a measurement."}, "notes": ["By symmetry, the optical modes are A1g + Eg + 3T2g, seen in Raman spectra alone; 4T1u, seen in infrared spectra alone; and 2A2u + 2Eu + T1g + 2T2u, seen in neither.", "Only a few kinds of bond are examined in naming a mode's motion, so it may also stretch others.", "The lines are at their harmonic, transverse frequencies. Stability away from Γ wasn't calculated. Intensities are areas, averaged over directions and for a mole of the formula as it's written. A relative one has the largest as 100, and is null where symmetry forbids the line. Only the main shares of the kinetic energy are given.", "The remaining notes are on the crystal's structure and ground state.", "In a wide-gap oxide of Ti, V, Nb, Ta, Mo or W, the gap in r²SCAN is typically 0 to 15% below the measured edge of absorption, by our tests."], "caution": "The crystal's structure or ground state is in some doubt; see the notes after the results.", "structure": {"origin_choice": 2, "cell": {"a": 8.436}, "sites": [["Zn", "16c", 0, 0, 0], ["Ti", "8b", 0.375, 0.375, 0.375], ["O", "32e", 0.2491, 0.2491, 0.2491]], "relaxed_in": "r²SCAN", "starting_structure": "a calculated one from the Open Quantum Materials Database"}, "values": {"infrared_active_lines": 4, "strongest_line_cm-1": 610, "its_intensity_km_per_mol": 3989, "total_intensity_km_per_mol": 6116, "highest_polar_longitudinal_frequency_cm-1": 783, "lines": [{"frequency_cm-1": 107, "symmetry": "T2u", "relative_intensity": null, "raman_active": false, "kinetic_energy": "Zn 95%"}, {"frequency_cm-1": 167, "symmetry": "T1u", "relative_intensity": 0, "raman_active": false, "kinetic_energy": "Zn 73%, Ti 19%"}, {"frequency_cm-1": 169, "symmetry": "Eu", "relative_intensity": null, "raman_active": false, "kinetic_energy": "Zn 99%"}, {"frequency_cm-1": 186, "symmetry": "T2g", "relative_intensity": null, "raman_active": true, "kinetic_energy": "Ti 52%, O 48%", "motion": "shifts TiO₄ groups"}, {"frequency_cm-1": 236, "symmetry": "T1g", "relative_intensity": null, "raman_active": false, "kinetic_energy": "O 100%", "motion": "turns TiO₄ groups"}, {"frequency_cm-1": 254, "symmetry": "T1u", "relative_intensity": 44, "raman_active": false, "kinetic_energy": "Zn 58%, O 33%", "motion": "stretches Zn–O"}, {"frequency_cm-1": 269, "symmetry": "Eg", "relative_intensity": null, "raman_active": true, "kinetic_energy": "O 100%", "motion": "bends TiO₄ groups"}, {"frequency_cm-1": 287, "symmetry": "A2u", "relative_intensity": null, "raman_active": false, "kinetic_energy": "Zn 100%"}, {"frequency_cm-1": 317, "symmetry": "T1u", "relative_intensity": 9, "raman_active": false, "kinetic_energy": "O 71%", "motion": "bends TiO₄ groups"}, {"frequency_cm-1": 345, "symmetry": "T2u", "relative_intensity": null, "raman_active": false, "kinetic_energy": "O 95%", "motion": "turns TiO₄ groups"}, {"frequency_cm-1": 459, "symmetry": "Eu", "relative_intensity": null, "raman_active": false, "kinetic_energy": "O 99%", "motion": "bends TiO₄ groups"}, {"frequency_cm-1": 479, "symmetry": "T2g", "relative_intensity": null, "raman_active": true, "kinetic_energy": "O 91%", "motion": "bends TiO₄ groups"}, {"frequency_cm-1": 597, "symmetry": "T2g", "relative_intensity": null, "raman_active": true, "kinetic_energy": "O 61%, Ti 39%", "motion": "stretches Ti–O antisymmetrically"}, {"frequency_cm-1": 610, "symmetry": "T1u", "relative_intensity": 100, "raman_active": false, "kinetic_energy": "O 61%, Ti 38%", "motion": "stretches Ti–O antisymmetrically"}, {"frequency_cm-1": 737, "symmetry": "A2u", "relative_intensity": null, "raman_active": false, "kinetic_energy": "O 100%", "motion": "stretches Ti–O symmetrically"}, {"frequency_cm-1": 763, "symmetry": "A1g", "relative_intensity": null, "raman_active": true, "kinetic_energy": "O 100%", "motion": "stretches Ti–O symmetrically"}]}, "ground_state": {"method": "r²SCAN", "program": "dft", "energy_above_hull_meV_per_atom": 52, "magnetic_order": "none"}, "notes_on_the_results": {"notes": ["The Born charges, as means over directions and each element's atoms, are 2.57 for Zn, 3.97 for Ti and −2.28 for O. A line's dipole needn't follow from the mean Born charges, since their principal values run from 1.99 to 2.86 for Zn and from −3.72 to −1.56 for O. A flat surface's strongest phonon polariton, at which the permittivity is −1, lies at 752 cm⁻¹.", "The remaining notes are on the crystal's structure and ground state.", "Another structure of this formula, a measured one (COD 1544334) in space group P4_322, lies 39 meV per atom below the crystal."]}, "run_times": {"this_property": ["r²SCAN DFPT Γ-point phonons, permittivity and Born charges with their ground state (14 atoms, 4×4×4 k-mesh, further k-points of its own for the field's response): 32 s on 16 vCPUs (Intel Xeon)."]}}